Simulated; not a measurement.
{"formula": "Tl", "space_group": "P6_3/mmc", "property": "the elastic constants, and the bulk, shear and Young's moduli", "method": {"name": "small strains, starting from the crystal as relaxed in rVV10", "program": "VASP 6.6.1", "run_in": "rVV10", "as_run": ["VASP strained the relaxed crystal, in rVV10."], "in_general": "The cell is strained slightly along each independent direction, its atoms are relaxed, and the elastic constants are read from the stresses, in the ground state's own method and magnetic order. The moduli are Hill's means for a dense polycrystal at 0 K. They say how a perfect crystal gives at first, and nothing of when it yields or breaks. Our DFT code, VASP or ABINIT gives the forces and stresses, and our own scripts fit the constants to them. Outside our DFT code they also relax the atoms, and they correct VASP's stress for its cutoff."}, "notes": ["VASP strained the relaxed crystal, in rVV10."], "structure": {"cell": {"a": 3.587, "c": 5.65}, "sites": [["Tl", "2c", "1/3", "2/3", 0.25]], "relaxed_in": "rVV10", "starting_structure": "a measured one from the Crystallography Open Database"}, "values": {"bulk_modulus_in_GPa": 31, "shear_modulus_in_GPa": 6, "Young's_modulus_in_GPa": 17}, "notes_on_the_results": {"notes": ["Elastic constants in GPa (atoms relaxed under strains of about 2%, x along a and y in the plane of a and b): C₁₁ = 36.1, C₁₂ = 28.6, C₁₃ = 24.4, C₃₃ = 50.7, C₄₄ = 7.4.", "A polycrystal, by Hill's mean: bulk modulus 30.7 GPa, shear modulus 6.2 GPa, Young's modulus 17.4 GPa, Poisson's ratio 0.41."]}, "run_times": {"this_calculation": ["The learned potential PET-OMat, finite-difference Hessian to precondition DFT's relaxation, 4 runs (2 atoms): 1 to 13 s each on 4 vCPUs (AMD EPYC), summing to 28 s.", "VASP, rVV10 relaxation in a fixed cell for the elastic constants, 4 runs (2 atoms, 7,935 k-points): from 72 s (1 step) to 9.1 min (3 steps) on 16 vCPUs, summing to 20 min.", "Together these used 5.4 vCPU-hours."]}}